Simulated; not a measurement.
{"formula": "BaSi6N8", "space_group": "Imm2", "property": "point defect", "of": {"defect": "Ba vacancy"}, "method": {"name": "r²SCAN supercell at one k-point, searched from several starting structures in PBEsol, corrected for its size, and set against HSE06's band edges", "program": "VASP 6.6.1, with our DFT code for the band edges and the permittivity, and pydefect 0.10.1 for the correction", "known_error": "This sort of defect wasn't checked systematically, but donors' levels deeper than 0.1 eV were 0.4 eV from measured ones on average, and anion vacancies' 0.6 eV; formation energies were 0.5 eV off for Schottky and Frenkel pairs, nearly all in halides, and a like calculation of neutral oxygen vacancies was 0.8 eV off."}, "notes": ["Charges from +2 to −2 were calculated, in a supercell of 90 atoms whose images lie 9.7 Å apart. There, at one mean-value k-point, away from Γ, VASP relaxed 15 defect structures with PBEsol, and then, with r²SCAN, the best at each charge that the defect held. A relaxation stops, often at its first step in the second functional, once it is predicted to gain under 4 meV more in the first or 8 meV in the second, and that gain is counted. One that runs out of steps may have up to 50 meV left. The size correction (after Kumagai and Oba) uses a static permittivity of 10.2 to 11.1 by axis.", "The remaining notes are on the crystal's structure and ground state.", "The gap in r²SCAN is typically 20 to 30% too narrow, by our tests."], "caution": "Some of these results are doubtful; see the notes after them.", "values": {"host_band_gap_eV": 4.52, "stable_charges": null, "transition_levels": [{"charges": "-1/-2", "above_valence_band_eV": null, "below_conduction_band_eV": null}], "formation_energy_with_fermi_level_at_valence_band_top_eV": {"-1": null, "-2": 8.45}, "formation_energy_with_fermi_level_in_mid_gap_eV": 3.94, "growth_for_these_energies": {"favours_the_defect": "most", "chemical_potentials_from_elements_at_0_K_eV": {"Ba": -1.83}, "in_equilibrium_with": ["solid Si₃N₄ from the Materials Project"]}, "opposite_growth": {"chemical_potentials_from_elements_at_0_K_eV": {"Ba": -0.99}, "in_equilibrium_with": ["solid BaSi₂ from the Materials Project", "solid Ba₂Si₅N₈ from the Materials Project"], "adds_to_formation_energy_eV": 0.84}}, "structure": {"cell": {"a": 7.938, "b": 9.356, "c": 4.841}, "sites": [["Ba", "2a", 0, 0, 0], ["Si", "4d", 0, 0.3715, 0.4835], ["Si", "8e", 0.2011, 0.3392, 0.9884], ["N", "4c", 0.2154, 0, 0.5445], ["N", "4d", 0, 0.3176, 0.1386], ["N", "8e", 0.1794, 0.2982, 0.6371]], "relaxed_in": "r²SCAN", "starting_structure": "a calculated one from the Materials Project"}, "ground_state": {"method": "r²SCAN", "program": "our DFT code", "energy_above_hull_meV_per_atom": 0, "magnetic_order": "none"}, "notes_on_the_results": {"notes": ["Aligned by the mean electrostatic potential, HSE06's valence-band top lies 0.61 eV below r²SCAN's, and its conduction-band bottom 0.14 eV above r²SCAN's, whose gap is 3.77 eV with the supercell's settings. Unless it is said below, a deep level stays put while those edges move, so its depth changes by that edge's shift.", "The level (−1/−2) isn't settled: at a charge of −1, its hole might trap itself in so polar a crystal, and no distortion that would trap it was calculated. At a charge of 0 the hole has a wide orbital made of the band's own states, so that hole's energy is counted from the valence-band top, and moves with it from r²SCAN to HSE06.", "At a charge of 0, with two unpaired electrons and 37% of the atoms' spin on four N, its 10 nearest N (at first 2.79 to 3.24 Å away) move about 0.1 Å outwards. At a charge of −2, its 10 nearest N (at first 2.79 to 3.24 Å away) move about 0.05 Å outwards.", "These further numbers aren't settled. A state at a charge of −1 isn't counted, since a carrier might trap itself more deeply. If it is counted, then by r²SCAN's own states, at +1, 0, −1 and −2, (0/−1) lies 0.20 eV above the valence-band top, and (−1/−2) lies 0.50 eV above the valence-band top. A carrier in a wide orbital is counted from its band edge there, and moves with it from r²SCAN to HSE06. The energy of so spread a hole depends on the cell. At its one k-point, the perfect crystal's highest filled level lies 0.16 eV below the valence-band top.", "A separate search, for the crystal's doping limits, found this defect lower, with a formation energy at the valence-band top of 7.94 eV at a charge of −1. So which charges are stable isn't settled, nor is any level or energy that this undercuts. Two or more of the vacancy's holes can bond the anions around it in many ways, and the search began from few of those. In our tests on cations' vacancies a wider one lowered some states by over 1 eV, and changed the stable charges of 25 of 38, mostly by adding a positive one low in the gap. So at the charges that hold that many holes the energy may be too high, and a stable charge or a level may be missing or wrong. Whether a charge more positive than −1 is stable isn't known, since that turns on an energy that this method can't give.", "These numbers aren't settled, and are only for information. The charges that came out stable are 0 and −2. With the Fermi level at the valence-band top, the formation energy came out at 7.79 eV at a charge of +1, 7.75 eV at 0 and 8.20 eV or less at −1. A bound isn't a run's energy, but that of the next charge with a weakly bound carrier added. Counted from the valence-band top, the runs put the level (0/−2) at 0.35 eV.", "N₂ is taken as no richer than at 1000 K and 1 bar, and all else is at 0 K. With the Fermi level less than 0.29 eV below the conduction-band bottom its energy is below zero, so it would form until it had pushed the Fermi level back.", "Each charge's spin was chosen in PBEsol, at a k-point that splits degenerate levels, so a higher one may be the true one. HSE06 often makes so wide a gap too narrow, by a few tenths of an eV or, in the widest, by over 2 eV, so levels may lie further from one edge or both than is given, and one just inside the true gap may be missed. The edges' error also passes into the formation energies of charged states, and of those with a shallow or localised carrier."]}, "run_times": {"this_property": ["Our DFT code, r²SCAN single point (15 atoms, 45 k-points): 5 s on 4 vCPUs (AMD EPYC).", "Our DFT code, HSE06 single point with band energies (15 atoms, 32 k-points, bands at 2 k-points): 37 s on 16 vCPUs (AMD EPYC).", "Our DFT code, r²SCAN single point with band energies (15 atoms, 135 k-points, bands at 4 k-points): 9 s on 4 vCPUs (AMD EPYC).", "Our DFT code, r²SCAN DFPT Γ-point phonons, permittivity and Born charges with their ground state (15 atoms, 45 k-points, further k-points of its own for the field's response): 22 s on 16 vCPUs (AMD EPYC).", "pydefect, finite-size charge corrections, 14 runs: 2 to 4 s each on 4 vCPUs, summing to 41 s.", "Its runs, timed or not, include those on the perfect crystal, and any on an element, but not those behind its hull of competing phases."]}}